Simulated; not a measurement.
{"formula": "U3Si", "space_group": "I4/mcm", "property": "the formation energy and the cohesive energy", "method": {"name": "the RPA on formation and cohesion, starting from the crystal as relaxed in r²SCAN", "program": "VASP 6.6.1", "as_run": ["VASP calculated the energy by the RPA, with exact exchange, on r²SCAN's orbitals, for the structure that r²SCAN relaxed, and moved no atom."], "by_quantity": ["formation energy: RPA"], "in_general": "Exact exchange plus correlation in the random-phase approximation (RPA), on r²SCAN's orbitals, for the relaxed crystal, its elements and most free atoms, without vibrations. It takes metals and magnets. In our tests it missed 41 measured formation enthalpies by 0.05 eV per atom on average, and r²SCAN by 0.07. Twelve light insulators' cohesive energies were 0.1 to 0.4 eV per atom below the measurements in Goldzak et al. (2022). VASP gives the exchange and correlation energies. In a second check, our DFT code repeats them for the crystal and most elements, but no free atom. Our own scripts combine and extrapolate runs with several cutoffs, k-meshes, boxes and frozen cores.", "caveats": ["In our two tests on magnetic alloys the RPA was no surer than r²SCAN: both came within 0.02 eV per atom of CoPt's measured formation enthalpy, and bound FePt about 0.1 too strongly.", "The error is judged from the changes with the k-mesh and from tests against a second program. It leaves out the RPA's own error.", "The RPA's orbitals, r²SCAN's and not PBEsol's, were chosen here partly because they matched measured energies and volumes slightly better, in tests that may have included this crystal."]}, "notes": ["VASP calculated the energy by the RPA, with exact exchange, on r²SCAN's orbitals, for the structure that r²SCAN relaxed, and moved no atom.", "In our two tests on magnetic alloys the RPA was no surer than r²SCAN: both came within 0.02 eV per atom of CoPt's measured formation enthalpy, and bound FePt about 0.1 too strongly.", "The exact exchange has a correction for the frozen outer core of Si, from separate runs with and without those shells in the valence.", "The error is judged from the changes with the k-mesh and from tests against a second program. It leaves out the RPA's own error. The calculations went as far as 54 k-points for U₃Si, with reduced cutoffs on the finest mesh."], "caution": "Some of these results are doubtful; see the notes after them.", "values": {"formation_energy_by_the_RPA_in_eV_per_atom": -0.38, "cohesive_energy_by_the_RPA_in_eV_per_atom": null}, "structure": {"cell": {"a": 5.971, "c": 8.553}, "sites": [["U", "4b", 0, 0.5, 0.25], ["U", "8h", 0.2199, 0.7199, 0], ["Si", "4a", 0, 0, 0.25]], "relaxed_in": "r²SCAN", "starting_structure": "a measured one from the Crystallography Open Database"}, "notes_on_the_results": {"notes": ["Formation energy by the RPA: −0.38 ± 0.46 eV per atom, from α-U (space group Cmcm) and Si (space group Fd-3m), whose energies were found beforehand. VASP has no atomic dataset made for an actinide's empty states, spin–orbit coupling is left out, and the error has a rough allowance for both. In our tests VASP's RPA missed the measured formation enthalpies of seven relaxed compounds of Th, U, Np and Pu by 0.20 eV per atom on average, mostly by binding them too weakly, and r²SCAN by 0.07. Solid U and Si are as r²SCAN+rVV10 relaxed them.", "r²SCAN itself gives a formation energy of −0.252 eV per atom.", "There is no cohesive energy by the RPA, since this set-up has no energy for a free atom of U. r²SCAN itself gives a cohesive energy of 5.52 eV per atom.", "U₃Si had its net moment held at the value that a dense k-mesh gives.", "U₃Si was run with spin, in the magnetic order that it was relaxed in, and r²SCAN's orbitals give it up to 0.6 μB on an atom."], "on_the_method": {"caveats": ["VASP has no atomic dataset made for an actinide's empty states, spin–orbit coupling is left out, and the error has a rough allowance for both. In our tests VASP's RPA missed the measured formation enthalpies of seven relaxed compounds of Th, U, Np and Pu by 0.20 eV per atom on average, mostly by binding them too weakly, and r²SCAN by 0.07."], "uncertainty_of_the_calculation": {"formation energy": "0.46 eV per atom"}}}, "run_times": {"this_calculation": ["Choice of k-meshes: 1 s on 4 vCPUs (AMD EPYC).", "VASP, r²SCAN ground state, 2 runs (8 atoms, spin-polarised): 43 s (2×2×2 k-mesh) and 26 min (12×12×12 k-mesh) on 16 vCPUs (AMD EPYC).", "VASP, RPA@r²SCAN total energy with its ground state (8 atoms, 2×2×2 k-mesh, 460 eV cutoff, all bands, 307 eV response cutoff, spin-polarised): 83 min on 32 vCPUs (AMD EPYC).", "VASP, EXX@r²SCAN energy with its ground state, 2 runs (8 atoms, 2×2×2 k-mesh, spin-polarised): 3.9 min each on 16 vCPUs (AMD EPYC).", "VASP, RPA@r²SCAN total energy at reduced cutoffs with its ground state (8 atoms, 2×2×2 k-mesh, 380 eV cutoff, bands to 196 eV, 133 eV response cutoff, spin-polarised): 12 min on 16 vCPUs (AMD EPYC).", "VASP, RPA@r²SCAN total energy at reduced cutoffs with its ground state, 2 runs (8 atoms, 380 eV cutoff, bands to 196 eV, 133 eV response cutoff, spin-polarised): 20 min (3×3×3 k-mesh) and 54 min (54 k-points) on 32 vCPUs (Intel Xeon).", "Together these used 96 vCPU-hours."]}}